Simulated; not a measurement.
{"formula": "SrZnNpO5", "space_group": "C2/c", "property": "effective masses", "method": {"name": "r²SCAN without spin–orbit coupling or phonons, as the bare bands' conductivity masses, averaged over each edge's carriers at 300 K", "program": "The DFT code and BoltzTraP2 26.3.1"}, "notes": ["A carrier's mass is the harmonic mean over directions.", "The distance to the next band is the least at one k-point, among the states within 0.1 eV of the edge.", "The moments are held in their order, which a real crystal may have lost at 300 K. Another order, even of nearly the same energy, can halve or double a heavy mass.", "Values are capped at 50 mₑ. A heavier mass is only rough, and the interpolation's noise can make it far too light.", "In reality an actinide's 5f bands are much changed by spin–orbit coupling and by correlation, which are left out, so the figures for any edge that is made of them are only a rough guide.", "The remaining notes are on the crystal's structure and ground state.", "A partly filled 5f shell has several states in r²SCAN, and a calculation can end in one that is up to 0.1 eV per atom above the lowest, with another gap and another ranking of the magnetic orders.", "The ground state's moments on neptunium are the spins alone, without the orbital moments that spin–orbit coupling brings. The real moments on neptunium, and their order, may be quite different, or they may vanish.", "r²SCAN puts the filled 5f levels of neptunium too high and the empty ones too low, so the real gap may be much wider than r²SCAN's, as it was by 1.5 to 2 eV in our tests of three dioxides.", "With spin–orbit coupling a gap in r²SCAN is usually too narrow, so it needn't be nearer the real one than the gap without.", "r²SCAN can choose the wrong magnetic order, or give one to a crystal that really has none."], "caution": "Some of these results are doubtful; see the notes after them.", "structure": {"cell": {"a": 7.09, "b": 9.562, "c": 7.944, "beta": 115.13}, "sites": [["Sr", "4e", 0, 0.3301, 0.25], ["Zn", "4e", 0, 0.6911, 0.25], ["Np", "4a", 0, 0, 0], ["O", "4e", 0, 0.0729, 0.25], ["O", "8f", 0.0983, 0.2012, 0.5967], ["O", "8f", 0.1997, 0.4484, 0.9099]], "relaxed_in": "r²SCAN", "starting_structure": "a calculated one from the Alexandria database"}, "values": {"electron_mass_mₑ": 4.5, "electron_masses_by_direction_mₑ": {"at 3° from c": 1.9, "along b": 13, "at 3° from the normal to the bc plane": 15}, "electron_density_of_states_mass_mₑ": 5.2, "effective_density_of_conduction_states_at_300_K_per_cm3": 3e+20, "distance_to_the_next_conduction_band_of_its_spin_eV": 0.0, "hole_mass_mₑ": "over 50", "hole_masses_by_direction_mₑ": {"at 3° from c": "over 50", "at 3° from the normal to the bc plane": "over 50", "along b": "over 50"}, "hole_density_of_states_mass_mₑ": 40, "effective_density_of_valence_states_at_300_K_per_cm3": 6.4e+21, "distance_to_the_next_valence_band_of_its_spin_eV": 0.0}, "ground_state": {"method": "r²SCAN", "program": "dft", "energy_above_hull_meV_per_atom": 53, "magnetic_order": "antiferromagnetic"}, "notes_on_the_results": {"notes": ["Holes: 440 mₑ at 3° from c, 2400 at 3° from the normal to the bc plane and 3000 along b, with a harmonic mean of 1000. Their density-of-states mass, with all bands and valleys, is 40.2 mₑ. Two bands of one spin meet at the edge, to within 5 meV.", "The gap of these bands, 1.95 eV, is well under HSE06's, 3.65, so their edges may be other states than the real ones, or have other shapes.", "The magnetic cell is twice as large as the crystal's primitive cell. That folds the bands, so the next band can be the same one, brought from another wavevector.", "The remaining notes are on the crystal's structure and ground state.", "The ground state's band edges weren't searched for again with spin–orbit coupling, so its gap with that may be too wide."], "on_the_method": {"known_error": "We have no test on magnets or on bands as narrow as its electrons' and holes', whose masses depend strongly on the functional, and whose real carriers often hop as small polarons."}}, "run_times": {"this_property": ["r²SCAN single point with band energies, 8 runs (32 atoms, 80 k-points, spin-polarised): from 23 s (bands at 1 k-point) to 5.0 min (bands at 251 k-points) on 16 vCPUs, summing to 21 min.", "BoltzTraP2, band interpolation and Boltzmann transport (32 atoms, 26 bands, 272 irreducible k-points): 6 s on 4 vCPUs (AMD EPYC).", "Together these used 5.5 vCPU-hours."]}}